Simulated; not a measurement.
{"formula": "VPd3", "space_group": "Pm-3m", "property": "plasma frequency and Fermi velocity", "method": {"name": "r²SCAN", "program": "The DFT code and BoltzTraP2 26.3.1", "known_error": "In our tests on 28 metals, its plasma frequencies missed the measured ones by 13% in the median and were mostly too high, most of all in the magnets Fe and FeSn, at 1.7 and 2.6 times the measured."}, "notes": ["BoltzTraP2 interpolated the bands from 72 irreducible k-points. The sums over the Fermi surface are at 300 K, without spin–orbit coupling. The plasma frequency is Drude's, unscreened. All electrons are taken to have one mean free path λ, which isn't calculated. Correlations that make electrons heavier are left out.", "These are the figures of the magnetic order that is given, and can change much with that order.", "The remaining notes are on the crystal's structure and ground state.", "r²SCAN can give a metal moments that are too large, or that the real one lacks, and can choose the wrong order."], "values": {"plasma_frequency_eV": 3.67, "rms_fermi_velocity_1e5_m_per_s": 2.76, "resistivity_times_mean_free_path_1e-16_ohm_m2": 11.2}, "structure": {"cell": {"a": 3.879}, "sites": [["V", "1a", 0, 0, 0], ["Pd", "3c", 0, 0.5, 0.5]], "relaxed_in": "r²SCAN", "starting_structure": "a calculated one from the Materials Project"}, "ground_state": {"method": "r²SCAN", "program": "dft", "energy_above_hull_meV_per_atom": 0, "magnetic_order": "antiferromagnetic"}, "run_times": {"this_property": ["r²SCAN single point with band energies, 2 runs (8 atoms, 9×9×9 k-mesh, spin-polarised): 24 s (bands at 35 k-points) and 49 s (bands at 72 k-points) on 4 vCPUs (AMD EPYC).", "r²SCAN single point with band energies (8 atoms, 9×9×9 k-mesh, bands at 320 k-points, spin-polarised): 36 s on 16 vCPUs (Intel Xeon).", "BoltzTraP2, band interpolation and Boltzmann transport, 2 runs (8 atoms, 26 bands): 10 s (72 irreducible k-points) and 12 s (35 irreducible k-points) on 4 vCPUs (AMD EPYC).", "Together these used 16 vCPU-minutes."]}}